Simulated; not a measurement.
{"title": "The resistivity that dilute N adds to Al3Ta", "method": "Plane-wave PAW DFT in our DFT code, at 570 eV with a Fermi–Dirac smearing of 0.1 eV. In a small cell of 64 sites, r²SCAN relaxed each defect from one or more shaken starts with no symmetry, and the lowest end was searched for lower electronic and magnetic states in each functional but LAK, which is run without spin, and only where r²SCAN finds no moment. A moment that gains under 0.01 eV is dropped. That form, and up to two within 0.2 eV of it, were then relaxed with their symmetry held in a large cell of 256 sites at the crystal's own lattice, which chose between them. The resistivity is that of a lone defect in the infinite metal, to all orders in the large cell's self-consistent potential (on 3×3×3 k-points), and is averaged over its equivalent sites and orientations. One at.% is one defect for each 100 of the crystal's atoms. PBEsol, RPBE and LAK take the same structure, scaled to their own volume of the crystal. It's the cold, dilute limit, with no phonons, clusters or Kondo effect, and with no spin–orbit coupling unless that is named.", "our tests": "In our r²SCAN tests on about ten symmetric defects in six good metals, a denser mesh or a smearing of 0.04 eV changed the resistivity by at most 2%, and a cell of half the size by at most 4% (or 5% for one very weak scatterer). On 28 impurities' places, about twice as many fresh starts of the same kinds found nothing lower by more than about 0.01 eV, but other kinds of start often did. The functionals' spread is no bound on the error. Every guest between the sites also had a separate search, which began with it in a host atom's place. That found a lower form for about one in twelve, all in compounds, and their records give that form or tell of it. About half of all the guests between the sites also had a wider search in VASP, which led to a form lower than ours for about 4% of them, so some of the rest probably have one too. Where H, B, C, N, O, F, P, S, Cl or Ar stands for a host atom, it was also searched from farther off that site. That found a lower form or pair at about one site in five, as their records say. Other guests had that search only in a few roomy hosts. About 600 of the searched sites also had a wider search in VASP, which led to a still lower form or pair at about 4% of them, so some of the rest probably have one too.", "lab check": "This method passed its lab check on elemental metals. The main method differed from the measured residual resistivities of 67 solutes and vacancies, in 12 elemental metals, by 30% on average, where our limit for passing is 35%. The 6 vacancies were off by a factor of 1.6 on average (5 too high), and the 12 solutes in cobalt by a factor of 1.6 on average (11 too low). The worst was a magnetic solute, too low by a factor of 4.9 in r²SCAN, but within a quarter in three other functionals. The main method differed from 6 less certain values, among them Ru's only two, by a factor of 2.3 on average. We found no measurement for Rh, Ir or a compound.", "host": {"formula": "Al3Ta", "structure": "D022", "space group": "I4/mmm (139)", "a, b and c in r²SCAN, Å": [3.835, 3.835, 8.505]}, "defects": [{"defect": "N between the sites", "the added resistivity in the dilute limit, in µΩ·cm per at.%, as a mean over directions": {"r²SCAN": 46.1, "PBEsol": 37.5, "RPBE": 33.5, "LAK": 36.8}, "the methods' range, as % of their mean": 33, "that resistivity along each axis, in r²SCAN": {"a": 17.5, "c": 103.0}, "that resistivity from the small cell, in r²SCAN": {"relaxed": 46.4, "relaxed, with spin–orbit coupling": 75.4}, "the relaxed defect, in r²SCAN": {"nearest atoms' distances from it, Å (and those of their sites in the perfect crystal)": ["4 Al at 1.97 (1.92)", "1 Al at 2.13 (2.27)", "1 Ta at 2.14 (1.98)"], "largest move of a host atom, Å": 0.16, "swelling of the crystal at a fixed number of sites, Å³, from the stress": 6.7, "Bader charge, e": -2.74, "host atoms' median Bader charges, e": {"Ta": -1.3}}, "search": {"starts": 6, "of which ended in this form": 3, "next lowest ends, in r²SCAN": [{"eV higher, in the large cell": 0.2, "nearest atoms": {"Al": 3, "Ta": 2}, "shortest distance, Å": 1.82}, {"eV higher, in the small cell": 1.22, "nearest atoms": {"Al": 3, "Ta": 1}, "shortest distance, Å": 1.79}]}, "doubts": ["Some of these results are doubtful; see the notes after them."], "notes_on_the_results": {"doubts": ["Defects add very much in this crystal, as they do in semimetals. The value is only the slope at vanishing concentration, with the pure, cold crystal's Fermi level. A whole at.% would shift and blur the bands, and may add far less, as it may at room temperature.", "Spin–orbit coupling, which these values lack, raises the small cell's by 63%."]}}, {"defect": "N bound to a vacancy on the Ta site", "the added resistivity in the dilute limit, in µΩ·cm per at.%, as a mean over directions": {"r²SCAN": 115.0, "PBEsol": 107.0, "RPBE": 121.0, "LAK": 125.0}, "the methods' range, as % of their mean": 15, "that resistivity along each axis, in r²SCAN": {"a": 133.0, "c": 79.6}, "that resistivity from the small cell, in r²SCAN": {"relaxed": 116.0, "with the host's atoms left on their sites": 121.0, "relaxed, with spin–orbit coupling": 267.0}, "the relaxed defect, in r²SCAN": {"nearest atoms' distances from it, Å (and those of their sites in the perfect crystal)": ["4 Al at 1.94 (1.95)", "1 Al at 2.34 (2.50)"], "largest move of a host atom, Å": 0.17, "distance from the site's middle, Å": 1.75, "swelling of the crystal at a fixed number of sites, Å³, from the stress": -0.1, "Bader charge, e": -2.71, "host atoms' median Bader charges, e": {"Ta": -1.29}}, "search": {"starts": 10, "of which ended in this form": 1, "next lowest ends, in r²SCAN": [{"eV higher, in the small cell": 0.29, "nearest atoms": {"Al": 5}, "shortest distance, Å": 1.98}, {"eV higher, in the small cell": 0.74, "nearest atoms": {"Al": 3, "Ta": 1}, "shortest distance, Å": 1.85}, {"eV higher, in the small cell": 1.52, "nearest atoms": {"Al": 5}, "shortest distance, Å": 1.89}]}, "doubts": ["Some of these results are doubtful; see the notes after them."], "notes_on_the_results": {"doubts": ["Defects add very much in this crystal, as they do in semimetals. The value is only the slope at vanishing concentration, with the pure, cold crystal's Fermi level. A whole at.% would shift and blur the bands, and may add far less, as it may at room temperature.", "Spin–orbit coupling, which these values lack, raises the small cell's by 130%."]}}, {"defect": "N bound to a vacancy on the Al site 2b", "the added resistivity in the dilute limit, in µΩ·cm per at.%, as a mean over directions": {"r²SCAN": 54.3, "PBEsol": 57.4, "RPBE": 64.8, "LAK": 60.2}, "the methods' range, as % of their mean": 18, "that resistivity along each axis, in r²SCAN": {"a": 59.3, "c": 44.2}, "that resistivity from the small cell, in r²SCAN": {"relaxed": 45.9, "with the host's atoms left on their sites": 51.5, "relaxed, with spin–orbit coupling": 105.0}, "the relaxed defect, in r²SCAN": {"nearest atoms' distances from it, Å (and those of their sites in the perfect crystal)": ["1 Al at 1.98 (1.91)", "2 Ta at 2.00 (1.92)", "2 Al at 2.11 (2.13)"], "largest move of a host atom, Å": 0.1, "distance from the site's middle, Å": 1.93, "swelling of the crystal at a fixed number of sites, Å³, from the stress": 2.6, "Bader charge, e": -2.29, "host atoms' median Bader charges, e": {"Ta": -1.3}}, "search": {"starts": 6, "of which ended in this form": 4, "next lowest ends, in r²SCAN": [{"eV higher, in the small cell": 1.78, "nearest atoms": {"Al": 2, "Ta": 3}, "shortest distance, Å": 1.84}]}, "doubts": ["Some of these results are doubtful; see the notes after them."], "notes_on_the_results": {"doubts": ["Defects add very much in this crystal, as they do in semimetals. The value is only the slope at vanishing concentration, with the pure, cold crystal's Fermi level. A whole at.% would shift and blur the bands, and may add far less, as it may at room temperature.", "The small cell's value is 15% lower, so the large one's may not have converged.", "Spin–orbit coupling, which these values lack, raises the small cell's by 129%."]}}, {"defect": "N bound to a vacancy on the Al site 4d", "the added resistivity in the dilute limit, in µΩ·cm per at.%, as a mean over directions": {"r²SCAN": 232.0, "PBEsol": 212.0, "RPBE": 196.0, "LAK": 205.0}, "the methods' range, as % of their mean": 17, "that resistivity along each axis, in r²SCAN": {"a": 258.0, "c": 178.0}, "that resistivity from the small cell, in r²SCAN": {"relaxed": 225.0, "with the host's atoms left on their sites": 172.0, "relaxed, with spin–orbit coupling": 403.0}, "the relaxed defect, in r²SCAN": {"nearest atoms' distances from it, Å (and those of their sites in the perfect crystal)": ["2 Al at 1.92 (1.92)", "1 Al at 2.06 (2.01)", "2 Ta at 2.06 (1.92)"], "largest move of a host atom, Å": 0.23, "distance from the site's middle, Å": 2.24, "swelling of the crystal at a fixed number of sites, Å³, from the stress": 3.7, "Bader charge, e": -2.38, "host atoms' median Bader charges, e": {"Ta": -1.29}}, "search": {"starts": 9, "of which ended in this form": 2, "next lowest ends, in r²SCAN": [{"eV higher, in the small cell": 0.46, "nearest atoms": {"Al": 4, "Ta": 1}, "shortest distance, Å": 1.94}, {"eV higher, in the small cell": 1.36, "nearest atoms": {"Al": 3, "Ta": 2}, "shortest distance, Å": 1.87}, {"eV higher, in the small cell": 1.78, "nearest atoms": {"Al": 3, "Ta": 3}, "shortest distance, Å": 1.93}]}, "doubts": ["Some of these results are doubtful; see the notes after them."], "notes_on_the_results": {"doubts": ["Defects add very much in this crystal, as they do in semimetals. The value is only the slope at vanishing concentration, with the pure, cold crystal's Fermi level. A whole at.% would shift and blur the bands, and may add far less, as it may at room temperature.", "Spin–orbit coupling, which these values lack, raises the small cell's by 79%."]}}], "where it sits": {"about": "Each place's energy over the lowest one's, in eV, with any host atom that it replaces returned to the crystal. Vibrations are left out, and this doesn't say how much dissolves. The energies depend on the host's chemical potentials, and are given at the two outer bounds, where one of its own point defects costs nothing. A compound that forms a second phase first can stop an eV or more short of either. A functional is left out if those defects lack it, or if in it they would form by themselves. A place that is lowest at both bounds is lowest at any composition, and otherwise these don't settle it.", "at the bound that is rich in Al": {"between the sites": {"r²SCAN": 1.39, "PBEsol": 1.22, "RPBE": 1.24}, "bound to a vacancy on the Ta site": {"r²SCAN": 0.0, "PBEsol": 0.0, "RPBE": 0.0}, "bound to a vacancy on the Al site 2b": {"r²SCAN": 2.39, "PBEsol": 2.15, "RPBE": 1.95}, "bound to a vacancy on the Al site 4d": {"r²SCAN": 2.84, "PBEsol": 2.57, "RPBE": 2.37}}, "at the bound that is rich in Ta": {"between the sites": {"r²SCAN": 0.0, "PBEsol": 0.0, "RPBE": 0.0}, "bound to a vacancy on the Ta site": {"r²SCAN": 1.08, "PBEsol": 1.03, "RPBE": 0.78}, "bound to a vacancy on the Al site 2b": {"r²SCAN": 0.17, "PBEsol": 0.17, "RPBE": 0.04}, "bound to a vacancy on the Al site 4d": {"r²SCAN": 0.62, "PBEsol": 0.59, "RPBE": 0.46}}, "halfway between those": {"between the sites": {"r²SCAN": 0.16, "PBEsol": 0.09, "RPBE": 0.23}, "bound to a vacancy on the Ta site": {"r²SCAN": 0.0, "PBEsol": 0.0, "RPBE": 0.0}, "bound to a vacancy on the Al site 2b": {"r²SCAN": 0.75, "PBEsol": 0.64, "RPBE": 0.61}, "bound to a vacancy on the Al site 4d": {"r²SCAN": 1.19, "PBEsol": 1.06, "RPBE": 1.03}}}, "series": ["The resistivity of N between the sites in conductors for wiring (those whose own defects typically add over 60 µΩ·cm per at.%)", "The resistivity of foreign atoms between the sites of Al3Ta", "The resistivity of N in place of an atom in conductors for wiring (those whose own defects typically add over 60 µΩ·cm per at.%)", "The resistivity of foreign atoms on the Ta site of Al3Ta", "The resistivity of foreign atoms on the Al site 2b of Al3Ta", "The resistivity of foreign atoms on the Al site 4d of Al3Ta"], "structures, in r²SCAN": {"crystal": {"primitive vectors, Å": [[0.0, -3.8354, 0.0], [-3.8354, 0.0, 0.0], [1.9177, -1.9177, -4.2526]], "atoms, Å": ["Ta 0 0 0", "Al -1.9177 -1.9177 0", "Al 0 -1.9177 -2.1263", "Al -1.9177 -3.8354 -2.1263"], "supercell, in primitive vectors": [[-2, 2, 4], [-1, -3, 2], [3, 1, 2]]}, "N between the sites": {"place in the crystal, Å": [-1.918, -1.918, -2.269], "nearest atoms, from there": ["N 0 0 0", "Al -1.957 0 0.187", "Al 1.957 0 0.187", "Al 0 -1.957 0.187", "Al 0 1.957 0.187", "Al 0 0 2.131", "Ta 0 0 -2.139", "Al -1.927 -1.927 -2.036", "Al 1.927 -1.927 -2.036", "Al -1.927 1.927 -2.036", "Al 1.927 1.927 -2.036", "Ta -1.935 1.935 2.291", "Ta 1.935 -1.935 2.291", "Ta -1.935 -1.935 2.291", "Ta 1.935 1.935 2.291", "Al 3.83 -1.927 0.145", "Al -3.83 -1.927 0.145", "Al 1.927 -3.83 0.145", "Al -1.927 -3.83 0.145", "Al -1.927 3.83 0.145", "Al -3.83 1.927 0.145", "Al 3.83 1.927 0.145", "Al 1.927 3.83 0.145", "Ta -3.819 0 -1.973", "Ta 0 -3.819 -1.973", "Ta 3.819 0 -1.973", "Ta 0 3.819 -1.973"]}, "N bound to a vacancy on the Ta site": {"place in the crystal, Å": [0.0, 0.0, 0.0], "nearest atoms, from there": ["N 0 0 1.75", "Al 1.864 -1.864 -0.044", "Al -1.864 -1.864 -0.044", "Al 1.864 1.864 -0.044", "Al -1.864 1.864 -0.044", "Al -1.909 0 2.11", "Al 0 1.909 2.11", "Al 1.909 0 2.11", "Al 0 -1.909 2.11", "Al 0 -1.938 -2.136", "Al 1.938 0 -2.136", "Al 0 1.938 -2.136", "Al -1.938 0 -2.136", "Ta 3.815 0 -0.002", "Ta -3.815 0 -0.002", "Ta 0 -3.815 -0.002", "Ta 0 3.815 -0.002", "Al 0 0 4.086", "Al 0 0 -4.188", "Al -1.92 -3.816 2.116", "Al 1.92 -3.816 2.116", "Al -3.816 -1.92 2.116", "Al 3.816 1.92 2.116", "Al 1.92 3.816 2.116", "Al -1.92 3.816 2.116", "Al -3.816 1.92 2.116", "Al 3.816 -1.92 2.116"]}, "N bound to a vacancy on the Al site 2b": {"place in the crystal, Å": [-1.918, -1.918, 0.0], "nearest atoms, from there": ["N 0 1.926 0", "Ta 1.963 -1.949 0", "Ta -1.963 -1.949 0", "Al 0 -1.871 2.04", "Al 0 -1.871 -2.039", "Ta -2.001 1.942 0", "Ta 2.001 1.942 0", "Al 0 1.852 2.108", "Al 0 1.852 -2.108", "Al -1.954 -0.023 -2.09", "Al 1.954 -0.023 -2.09", "Al -1.954 -0.023 2.09", "Al 1.954 -0.023 2.09", "Al 0 -3.798 0", "Al 3.844 -0.033 0", "Al -3.844 -0.033 0", "Al 0 3.905 0", "Ta 0 0.013 4.209", "Ta 0 0.013 -4.209", "Al -1.912 -3.828 2.118", "Al 1.912 -3.828 2.118", "Al 1.912 -3.828 -2.118", "Al -1.912 -3.828 -2.118"]}, "N bound to a vacancy on the Al site 4d": {"place in the crystal, Å": [0.0, -1.918, -2.126], "nearest atoms, from there": ["N 0 0 2.24", "Al 1.886 0 1.901", "Al -1.886 0 1.901", "Al 1.873 -1.92 -0.019", "Al -1.873 -1.92 -0.019", "Al 1.873 1.92 -0.019", "Al -1.873 1.92 -0.019", "Al 0 -1.876 -2.033", "Al 0 1.876 -2.033", "Ta -1.947 0 -2.134", "Ta 1.947 0 -2.134", "Ta 0 -2.059 2.174", "Ta 0 2.059 2.174", "Al 3.825 0 -0.023", "Al -3.825 0 -0.023", "Al 0 -3.855 0.002", "Al 0 3.855 0.002", "Al 0 0 -4.225", "Al 0 0 4.298", "Ta 3.819 1.912 2.127", "Ta -3.819 1.912 2.127", "Ta 3.819 -1.912 2.127", "Ta -3.819 -1.912 2.127"]}}, "run_times": ["r²SCAN relaxation of the perfect crystal in our DFT code (4 atoms): 15 s on 8 vCPUs (AMD EPYC).", "r²SCAN relaxations from several starts, without symmetry, in our DFT code, 4 runs (64 to 65 atoms): 1,031 to 2,935 s each on 16 vCPUs (AMD EPYC, Intel Xeon).", "r²SCAN relaxation in our DFT code, 2 runs (256 to 257 atoms): 640 to 781 s each on 16 vCPUs (AMD EPYC, Intel Xeon).", "r²SCAN relaxation in our DFT code, in which at least one calculation stopped for want of memory, 3 runs: 226 to 364 s each on 16 vCPUs (AMD EPYC, Intel Xeon).", "r²SCAN relaxation in our DFT code, 3 runs (256 to 257 atoms): 30 to 37 s each on one H100.", "r²SCAN search for lower electronic states in our DFT code, 4 runs (64 to 65 atoms): 448 to 931 s each on 16 vCPUs (AMD EPYC 9755, Intel Xeon, Intel Xeon 6975P-C).", "PBEsol stresses of the perfect crystal, for its volume, in our DFT code (4 atoms): 20 s on 8 vCPUs (AMD EPYC).", "PBEsol search for lower electronic states in our DFT code, 4 runs (64 to 65 atoms): 145 to 439 s each on 16 vCPUs (AMD EPYC, Intel Xeon, Intel Xeon 6975P-C).", "RPBE stresses of the perfect crystal, for its volume, in our DFT code (4 atoms): 20 s on 8 vCPUs (AMD EPYC).", "RPBE search for lower electronic states in our DFT code, 4 runs (64 to 65 atoms): 129 to 173 s each on 16 vCPUs (AMD EPYC).", "r²SCAN residual resistivity in our DFT code, in which at least one calculation stopped for want of memory, 3 runs: 701 to 2,480 s each on 16 vCPUs (AMD EPYC, Intel Xeon, Intel Xeon Platinum 8124M).", "r²SCAN residual resistivity in our DFT code, 3 runs (256 to 257 atoms): 36 to 58 s each on one H100.", "PBEsol residual resistivity in our DFT code, in which at least one calculation stopped for want of memory, 3 runs: 291 to 763 s each on 16 vCPUs (AMD EPYC, Intel Xeon 6975P-C, Intel Xeon Platinum 8488C).", "PBEsol residual resistivity in our DFT code, 3 runs (256 to 257 atoms): 28 to 32 s each on one H100.", "RPBE residual resistivity in our DFT code, in which at least one calculation stopped for want of memory, 3 runs: 450 to 1,599 s each on 16 vCPUs (Intel Xeon, Intel Xeon 6975P-C, Intel Xeon Platinum 8488C).", "RPBE residual resistivity in our DFT code, 3 runs (256 to 257 atoms): 30 to 33 s each on one H100.", "LAK stresses of the perfect crystal, for its volume, in our DFT code (4 atoms): 43 s on 8 vCPUs (AMD EPYC).", "LAK residual resistivity in our DFT code, 2 runs (256 to 257 atoms): 867 to 1,067 s each on 16 vCPUs (Intel Xeon, Intel Xeon 6975P-C).", "r²SCAN residual resistivity in our DFT code, 8 runs (64 to 256 atoms): 106 to 1,664 s each on 16 vCPUs (AMD EPYC 9755, Intel Xeon, Intel Xeon 6975P-C).", "r²SCAN+SOC residual resistivity in our DFT code, 4 runs (64 to 65 atoms): 1,811 to 5,239 s each on 16 vCPUs (AMD EPYC, AMD EPYC 9755, Intel Xeon).", "r²SCAN single point on the perfect supercell in our DFT code, 2 runs (64 to 256 atoms): 18 to 87 s each on 16 vCPUs (AMD EPYC, Intel Xeon 6975P-C).", "PBEsol single point on the perfect supercell in our DFT code (256 atoms): 86 s on 16 vCPUs (AMD EPYC 9755).", "RPBE single point on the perfect supercell in our DFT code (256 atoms): 46 s on 16 vCPUs (AMD EPYC).", "r²SCAN stresses of the perfect crystal, for its volume, in our DFT code (4 atoms): 24 s on 8 vCPUs (AMD EPYC).", "PBEsol residual resistivity in our DFT code (256 atoms): 864 s on 16 vCPUs (Intel Xeon).", "RPBE residual resistivity in our DFT code (256 atoms): 419 s on 16 vCPUs (AMD EPYC 9R45).", "LAK residual resistivity in our DFT code, in which at least one calculation stopped for want of memory, 2 runs: 138 to 227 s each on 16 vCPUs (AMD EPYC, Intel Xeon 6975P-C).", "LAK residual resistivity in our DFT code, 2 runs (256 atoms): 38 to 43 s each on one H100."]}